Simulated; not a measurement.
{"formula": "La2Pd4In5", "space_group": "Fmmm", "property": "Bader charges", "method": {"name": "r²SCAN, with Bader's analysis of the density", "program": "our DFT code", "known_error": "In our tests on over 100 crystals, our DFT code's and VASP's mean charges of an element differed by 0.01 e in the median, and by about 0.3 e at most, in perchlorates, where our DFT code's match a calculation with all the electrons."}, "notes": ["Sites are numbered by element in the order of the structure's list, and are given only where an element's atoms differ by 0.05 e or more.", "A Bader charge is not an oxidation state: in a salt it's usually smaller, and in an alloy it also counts how the atoms share the space.", "Our own script averages the atoms' charges, and gives any maximum of the density on a bond between two like atoms of a non-metal or metalloid to those atoms.", "Electrons between the atoms, as in an electride, count as an atom's unless the density has a maximum there."], "caution": "The crystal's structure or ground state is in some doubt; see the notes after the results.", "structure": {"cell": {"a": 5.867, "b": 9.914, "c": 17.27}, "sites": [["La", "8i", 0, 0, 0.3708], ["Pd", "16m", 0, 0.153, 0.1314], ["In", "4a", 0, 0, 0], ["In", "8e", 0.25, 0.25, 0], ["In", "8f", 0.25, 0.25, 0.25]], "relaxed_in": "r²SCAN", "starting_structure": "a calculated one from the Alexandria database"}, "values": {"mean_charges_e": {"La": 1.56, "Pd": -0.85, "In": 0.06}, "charges_of_unlike_sites_e": {"In1": 0.05, "In2": -0.02, "In3": 0.13}, "mean_basin_volumes_Å3": {"La": 24.4, "Pd": 23.0, "In": 22.1}}, "ground_state": {"method": "r²SCAN", "program": "our DFT code", "energy_above_hull_meV_per_atom": 86, "magnetic_order": "none"}, "notes_on_the_results": {"notes": ["The remaining notes are on the crystal's structure and ground state.", "Another structure of this formula, one built by analogy in space group P2_1/m, lies 76 meV per atom below the crystal."]}, "run_times": {"this_property": ["Our DFT code, r²SCAN single point with Bader charges (11 atoms, 375 k-points): 44 s on 4 vCPUs (Intel Xeon)."]}}